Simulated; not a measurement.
{"formula": "SrPbO3", "space_group": "Pnma", "property": "an insulator's quasiparticle gap, as photoemission measures it", "method": {"name": "a repeat of G₀W₀, starting from the crystal as relaxed in r²SCAN", "program": "VASP 6.6.1", "settings": {"start": "r²SCAN"}, "as_run": ["G₀W₀ was repeated only on a coarser k-mesh and with the smaller bases, with no estimate of the repeat's own error. The corrections for finer meshes and for the largest basis are our DFT code's in both results, and are unchecked."], "by_quantity": ["band gap, least direct gap: G₀W₀ from r²SCAN"], "the_first_calculation_in_general": "One step of many-body perturbation theory corrects a starting functional's band edges for screened exchange and correlation. Excitons, phonons and spin–orbit coupling, which usually lower absorption edges, are left out. Started from r²SCAN it averaged 0.1 eV above 24 simple solids' measured gaps, and started from HSE06 0.3, scattering by 0.2. From r²SCAN, shallow filled d levels left gaps too narrow, by 1.4 eV in CuCl and 0.5 in ZnO, probably partly because our basis is incomplete. Our DFT code calculates the quasiparticle levels. Our own scripts extrapolate them in plane waves and k-points, interpolate the corrections onto the crystal's denser bands, and for heavy atoms may estimate spin–orbit coupling from its effect in r²SCAN."}, "notes": ["VASP repeated G₀W₀ from r²SCAN on the ground state's structure, with its own PAW files, on 2 k-points. VASP also repeated the runs that extrapolate the basis, up to a cutoff of 165 eV in the screening, on a coarse mesh. The corrections for finer meshes and higher cutoffs are our DFT code's."], "caution": "Some of these results are doubtful; see the notes after them.", "structure": {"cell": {"a": 6.013, "b": 8.355, "c": 5.876}, "sites": [["Sr", "4c", 0.0491, 0.25, 0.4875], ["Pb", "4a", 0, 0, 0], ["O", "4c", 0.4639, 0.25, 0.597], ["O", "8d", 0.2045, 0.5511, 0.7016]], "relaxed_in": "r²SCAN", "starting_structure": "a measured one from the Crystallography Open Database"}, "values": {"band_gap_by_G₀W₀_from_r²SCAN_in_eV": 1.62, "least_direct_gap_by_G₀W₀_from_r²SCAN_in_eV": 1.62, "excess_of_the_least_direct_gap_over_the_band_gap_by_G₀W₀_from_r²SCAN_in_eV": 0}, "notes_on_the_results": {"notes": ["Band gap by G₀W₀: 1.62 eV with VASP's runs in place of those of our DFT code, against 1.57 from our DFT code alone.", "G₀W₀ was repeated only on a coarser k-mesh and with the smaller bases, with no estimate of the repeat's own error. The corrections for finer meshes and for the largest basis are our DFT code's in both results, and are unchecked."]}, "run_times": {"this_calculation": ["VASP, G₀W₀@r²SCAN quasiparticle energies with their ground state, 2 runs (20 atoms, 2 k-points): 6.2 min (768 bands, 100 eV screening cutoff) and 7.9 min (816 bands, 105 eV screening cutoff) on 16 vCPUs.", "VASP, G₀W₀@r²SCAN quasiparticle energies with their ground state (20 atoms, 2 k-points, 1,500 bands, 165 eV screening cutoff): 13 min on 60 vCPUs (AMD EPYC).", "Together these used 17 vCPU-hours."]}}